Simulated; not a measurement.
{"formula": "BaV2TeO8", "space_group": "P2_1/c", "property": "point defect", "of": {"defect": "V vacancy", "site_is_one_of": [["V", "4e", 0.0185, 0.1508, 0.3649], ["V", "4e", 0.494, 0.1595, 0.4124]]}, "method": {"name": "r²SCAN supercell at one k-point, searched from several starting structures in PBEsol, corrected for its size, and set against HSE06's band edges", "program": "VASP 6.6.1, with our DFT code for the band edges and the permittivity, and pydefect 0.10.1 for the correction"}, "notes": ["Charges from +3 to −5 were calculated, in a supercell of 96 atoms whose images lie 11.2 Å apart. There, at one mean-value k-point, away from Γ, VASP relaxed 74 defect structures with PBEsol, and then, with r²SCAN, the best at each charge that the defect held. A relaxation stops, often at its first step in the second functional, once it is predicted to gain under 4 meV more in the first or 8 meV in the second, and that gain is counted. One that runs out of steps may have up to 50 meV left. The size correction (after Kumagai and Oba) uses a static permittivity of 8 to 21 by axis.", "Each charge's spin was chosen at a k-point that splits degenerate levels, and in PBEsol unless another came close there, so a higher one may be the true one. Only the nearest neighbours are listed, so longer bonds may be left out.", "The remaining notes are on the crystal's structure and ground state.", "In our tests on thirteen oxides of pentavalent V, the gap in r²SCAN was from 13% narrower than the measured one to 30% wider, and more often wider."], "caution": "Some of these results are doubtful; see the notes after them.", "values": {"stable_charges": null, "transition_levels": null, "formation_energy_with_fermi_level_at_valence_band_top_eV": null, "formation_energy_with_fermi_level_in_mid_gap_eV": null}, "structure": {"cell": {"a": 9.675, "b": 5.625, "c": 14.302, "beta": 111.8}, "sites": [["Ba", "4e", 0.2533, 0.1867, 0.161], ["V", "4e", 0.0185, 0.1508, 0.3649], ["V", "4e", 0.494, 0.1595, 0.4124], ["Te", "4e", 0.2161, 0.6666, 0.4079], ["O", "4e", 0.0674, 0.1277, 0.2662], ["O", "4e", 0.0749, 0.6202, 0.937], ["O", "4e", 0.1043, 0.0994, 0.941], ["O", "4e", 0.1638, 0.6712, 0.1733], ["O", "4e", 0.3457, 0.6126, 0.5439], ["O", "4e", 0.3626, 0.1372, 0.8595], ["O", "4e", 0.3737, 0.543, 0.9543], ["O", "4e", 0.487, -0.0103, 0.6807]], "relaxed_in": "r²SCAN", "starting_structure": "a measured one from the Crystallography Open Database"}, "ground_state": {"method": "r²SCAN", "program": "our DFT code", "energy_above_hull_meV_per_atom": 3, "magnetic_order": "none"}, "notes_on_the_results": {"notes": ["The band edges are HSE06's, by our DFT code, 3.9 eV apart. Aligned by the mean electrostatic potential, HSE06's valence-band top lies 0.50 eV below r²SCAN's, and its conduction-band bottom 0.56 eV above r²SCAN's, whose gap is 2.82 eV with the supercell's settings. These values leave out spin–orbit coupling, which hardly changes the ground state's gap. Unless it is said below, a deep level stays put while those edges move, so its depth changes by that edge's shift.", "The defect's levels aren't settled, since at a charge of +1 and −3 a run didn't finish or didn't settle.", "The study goes on without counting those runs of the defect, so none of the numbers below is settled. As the Fermi level rises through the gap, the defect's charge goes from +3 to +2, then 0, then −1, then −3, then −5. (+3/+2) lies 0.89 eV above the valence-band top and 2.99 eV below the conduction-band bottom. (+2/0) lies 1.32 eV above the valence-band top and 2.56 eV below the conduction-band bottom. It takes more than one electron at once (negative U), and there the charge +1 lies 0.17 eV higher. (0/−1) lies 1.43 eV above the valence-band top and 2.45 eV below the conduction-band bottom. (−1/−3) lies 1.52 eV above the valence-band top and 2.36 eV below the conduction-band bottom. It takes more than one electron at once (negative U), and there the charge −2 lies 0.25 eV higher. (−3/−5) isn't settled: at a charge of −4, the search for a trapped hole found only one that has at most a quarter of its orbital on any one atom, and whose depth this method can't give. Such a carrier can still be a small polaron that one atom shares with its neighbours. By r²SCAN or r²SCAN+rVV10, with the self-interaction taken out, most that we examined had over two thirds of their orbital on seven atoms. Whatever that state's energy, the charges −3 and −5 cross 2.31 eV above the valence-band top and 1.57 eV below the conduction-band bottom. The charge of −3 may not be stable at all, since the state at a charge of −4 may lie lower.", "At a charge of −5, one O atom nearby moves 1.2 Å, and then has 1 Te at 1.92 Å and 1 V at 2.01 Å, while 2 other O atoms move 0.6 to 1.1 Å. At a charge of −3, one O atom nearby moves 1.9 Å away from the site, and then has 1 Te at 1.81 Å, while one other O atom moves 1.2 Å. At a charge of −1, with two unpaired electrons and 94% of the atoms' spin on two O, one O atom nearby moves 1.2 Å, and then has 1 O at 1.22 Å, while 3 other O atoms move 0.6 to 1.1 Å. At a charge of 0, with one unpaired electron and 80% of the atoms' spin on two O, one O atom nearby moves 1.6 Å, into the empty site, and then has 2 O at 1.33 to 1.40 Å. At a charge of +2, with one unpaired electron and 93% of the atoms' spin on two O, one O atom nearby moves 1.8 Å, and then has 1 O at 1.31 Å, while one other O atom moves 1.0 Å towards the site.", "Formation energy, not settled: 3.64 eV with the Fermi level in mid-gap (1.47 eV at the valence-band top and −5.31 eV at the conduction-band bottom), under the conditions of growth that favour the defect most, with a chemical potential, counted from the element at 0 K, of −6.05 eV for V, in equilibrium with O₂ gas at 1000 K and 1 bar, solid BaV₂O₆ from the Materials Project, solid Ba₂V₄Te₃O₁₈ and solid Ba₂V₂TeO₁₀ (structure by analogy). Under the conditions that favour it least, it costs 0.91 eV more. Where the energy is below zero, the defect would form until it had moved the Fermi level. These energies put the crystal 3 meV per atom above its competing phases of other formulas, which is within the functional's error, so it is taken as level with them, which narrows the chemical potentials' range or fixes them.", "At a charge of −1 the defect can capture an electron from the conduction-band bottom, which frees 2.12 eV. Its luminescence isn't settled, since its levels aren't, so these numbers are only for information. The atoms then rearrange, by 20.5 amu^½ Å in mass-weighted distance, and give 1.24 eV to phonons, so the emission peaks at 0.88 eV. Of that relaxation, 0.12 eV is the correction for the cell's size, mostly for the ions' polarisation beyond it. The motion and its forces are only those within the cell. An atom moves by 1.5 Å or more, so that distance is too long if a like site lies nearer. By the forces that set off that motion, the phonons' mean energy is 57 meV, and so the Huang–Rhys factor is 22. That makes the band 0.63 eV wide at half its height in the cold, and 0.70 eV at 300 K. The two states' parabolas cross 0.16 eV up, which is the classical barrier to capture without light. Any error in HSE06's gap passes into these energies. This capture is at the level (−1/−2), 1.76 eV above the valence-band top and 2.12 eV below the conduction-band bottom. That isn't among the levels above, since the state at a charge of −2 misses being stable by 0.25 eV where it comes nearest. In that state, with one unpaired electron and 69% of the atoms' spin on one Te and four O, one O atom nearby moves 2.0 Å away from the site, and then has 1 Te at 1.81 Å and 1 Ba at 2.60 Å, while one other O atom moves 1.2 Å.", "At a charge of +1 and −3 at least one starting structure didn't settle, or rearranged the whole cell, and is left out. It didn't settle on every site, so a lower one may have been missed. At a charge of −3 or above, the vacancy's holes can bond the anions around it in many ways. So further starting structures brought those anions together, or moved one towards the empty site. The most promising new structures, if any, were also relaxed in r²SCAN, and count where it finds them clearly lower. A still lower one isn't ruled out. At a charge of −5 the correction for the cell's size is 1.8 eV. It takes the charge as a point, and hasn't been tested here at so high a charge, so what rests on that state is less sure than usual.", "These further numbers aren't settled. A state at a charge of −4 isn't counted, since a carrier might trap itself more deeply. If it is counted, then by r²SCAN's own states, at +3, +2, +1, 0, −1, −2, −3, −4 and −5, the metastable (−4/−5) lies 1.68 eV above the valence-band top. At a charge of −4 the search for a trapped hole found one that is bound by 1.86 eV, but only 23% of it lies on its leading atom. The distortion that traps the hole costs 1.04 eV, so that its light would peak at 0.98 eV."], "on_the_method": {"known_error": "This sort of defect wasn't checked systematically, but donors' levels deeper than 0.1 eV were 0.4 eV from measured ones on average, and anion vacancies' 0.6 eV; formation energies were 0.5 eV off for Schottky and Frenkel pairs, nearly all in halides, and a like calculation of neutral oxygen vacancies was 0.8 eV off."}}, "run_times": {"this_property": ["Our DFT code, r²SCAN single point (48 atoms, 12 k-points): 24 s on 4 vCPUs (AMD EPYC).", "Our DFT code, HSE06 single point with band energies (48 atoms, 12 k-points, bands at 1 k-point): 4.2 min on 32 vCPUs (AMD EPYC).", "Our DFT code, r²SCAN single point with band energies (48 atoms, 30 k-points, bands at 4 k-points): 15 s on 16 vCPUs (AMD EPYC).", "Our DFT code, r²SCAN DFPT Γ-point phonons, permittivity and Born charges with their ground state (48 atoms, 24 k-points, further k-points of its own for the field's response): 4.9 min on 16 vCPUs (AMD EPYC).", "pydefect, finite-size charge corrections, 92 runs: 2 to 10 s each on 4 vCPUs, summing to 4.4 min.", "Its runs, timed or not, include those on the perfect crystal, and any on an element, but not those behind its hull of competing phases."]}}